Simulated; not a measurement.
{"formula": "BaPdCuSb2", "space_group": "P4/nmm", "property": "relaxed structure and formation energy", "method": {"name": "r²SCAN", "program": "dft", "known_error": "On compounds other than oxides and halides in our tests, it missed measured formation enthalpies by 0.06 eV per atom and volumes by 1.6% on average. Its competing phases and elements may have used any of our builds. Put on one zero, their energies agreed within 0.13 meV per atom in nine of ten, but about one magnetic run in fifty ended in another state."}, "notes": ["A learned potential took the relaxation's first steps, and DFT finished it. No distortion of lower symmetry was looked for, except any that an order of spins or orbitals brings, so the crystal may be unstable against one.", "The values with spin–orbit coupling rest on a further run, with no atom moved. All the others leave it out.", "The hull is built from a list of measured and predicted phases of these elements, in the same method. Most of those were relaxed by a learned potential and then loosely by DFT, which in a few left the potential's cell as it was.", "In our tests the cohesive energies of 22 transition metals missed by 0.4 eV per atom on average, and a compound carries its elements' errors in proportion.", "The states at the Fermi level are averaged over about 0.1 eV.", "A label such as Sb1 counts that element's sites, in the structure's order.", "The formation energy is relative to bcc Ba, fcc Pd (ferromagnetic in r²SCAN, unlike the real metal; the moments lower that metal by about 10 meV per Pd atom), fcc Cu and rhombohedral Sb.", "Our list of phases has no other structure of this formula, so none was compared."], "values": {"formation_energy_eV_per_atom": -0.715, "energy_above_hull_meV_per_atom": 10, "cohesive_energy_eV_per_atom": 3.74, "band_gap_eV": 0.0, "states_at_fermi_level_per_eV_per_atom": 0.38, "unenhanced_sommerfeld_coefficient_mJ_per_K2_per_mol_of_atoms": 0.9, "density_g_per_cm3": 7.57, "volume_Å3_per_atom": 24.18, "magnetic_order": "none", "formation_energy_with_spin_orbit_eV_per_atom": -0.713, "band_gap_with_spin_orbit_eV": 0.0, "states_at_fermi_level_with_spin_orbit_per_eV_per_atom": 0.37, "dimensions_of_bonding": 3, "is_polar": false, "nearest_neighbours_Å": {"Cu–Sb": 2.71, "Pd–Sb": 2.71, "Ba–Cu": 3.52}, "neighbours": {"Ba": "4 Cu at 3.52 Å, 8 Sb (4 at 3.57 and 4 at 3.67 Å) and 4 Pd at 3.65 Å [1 more Sb at 3.96 Å]", "Pd": "5 Sb (4 at 2.71 and 1 at 2.75 Å) and 4 Ba at 3.65 Å", "Cu": "4 Sb at 2.71 Å, 4 Cu at 3.34 Å and 4 Ba at 3.52 Å", "Sb1": "4 Pd at 2.71 Å, 4 Sb at 3.34 Å and 4 Ba at 3.67 Å", "Sb2": "4 Cu at 2.71 Å, 1 Pd at 2.75 Å and 4 Ba at 3.57 Å [1 more Ba at 3.96 Å]"}, "lowest_mixture_of_other_formulas": [{"formula": "BaPdSb2", "space_group": "Cmcm", "share_of_atoms": 0.8, "formation_energy_eV_per_atom": -0.907, "structure_is_from": "the Materials Project"}, {"formula": "Cu", "share_of_atoms": 0.2}], "energy_above_that_mixture_meV_per_atom": 10}, "structure": {"origin_choice": 2, "cell": {"a": 4.717, "c": 10.867}, "sites": [["Ba", "2c", 0.25, 0.25, 0.241], ["Pd", "2c", 0.25, 0.25, 0.6236], ["Cu", "2a", 0.75, 0.25, 0], ["Sb", "2b", 0.75, 0.25, 0.5], ["Sb", "2c", 0.25, 0.25, 0.8766]], "relaxed_in": "r²SCAN", "before_relaxation": {"source": "a calculated one from the Open Quantum Materials Database", "space_group": "P4/nmm", "origin_choice": 2, "cell": {"a": 4.733, "c": 10.904}, "sites": [["Ba", "2c", 0.25, 0.25, 0.2422], ["Pd", "2c", 0.25, 0.25, 0.6248], ["Cu", "2a", 0.75, 0.25, 0], ["Sb", "2b", 0.75, 0.25, 0.5], ["Sb", "2c", 0.25, 0.25, 0.8762]]}}, "notes_on_the_results": {"notes": ["No lower state came from starting with parallel or opposed spins."]}, "run_times": {"relaxation_and_ground_state": ["The learned potential PET-MAD, first guess at the structure, which DFT may not use (10 atoms): 12 s on 4 vCPUs (AMD EPYC).", "r²SCAN single point, 9 runs: from 11 s (10 atoms, 128 k-points, light settings) to 39 s (20 atoms, 64 k-points, spin-polarised, light settings) on 4 vCPUs (AMD EPYC), summing to 3.0 min.", "r²SCAN single point, 2 runs (20 atoms, 64 k-points, spin-polarised, light settings): 17 to 24 s each on 16 vCPUs (AMD EPYC).", "r²SCAN relaxation (10 atoms, 192 k-points, 4 steps): 12 s on 16 vCPUs (AMD EPYC).", "r²SCAN single point with band energies (10 atoms, 196 k-points, bands at 93 k-points): 11 s on 16 vCPUs (AMD EPYC).", "r²SCAN single point with density of states (10 atoms, 72 k-points, 576-point k-mesh for the density of states): 20 s on 4 vCPUs (AMD EPYC).", "r²SCAN+SOC single point with density of states (10 atoms, 72 k-points, 576-point k-mesh for the density of states): 33 s on 16 vCPUs (AMD EPYC).", "Together these used 40 vCPU-minutes."]}}